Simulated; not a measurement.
{"formula": "KCaNb2O6F", "space_group": "Imma", "property": "orbital make-up of the electronic states", "method": {"name": "r²SCAN, with Löwdin's projections of the states", "program": "our DFT code", "known_error": "In our tests on 61 crystals, our DFT code and VASP agreed within 0.05 eV on a centre and 1 point on a share nine times in ten, but another choice of orbitals often changes a share by 10 to 60% of itself, and typically moves a centre by 0.1 eV, or by 0.3 for an early metal's d and 0.7 for a metal's p."}, "notes": ["Our DFT code projects the states on free atoms' orbitals, made orthogonal by Löwdin's method, and our own script averages over energy, so counts and shares are approximate.", "A shell's centre is the mean energy of the middle 80% of its filled states, over all its element's atoms, and its marks are the means around their 10% and 90% points. Its count includes its share of the bonds, so a formally empty shell has one too.", "What a shell has below the lowest energy that is counted, as in the 2s bands of N, O and F, is left out, so its count can be short.", "Energies are from the valence-band top, and states are counted down to −12 eV, or −17 for K 3p. A shell may have gaps between its marks, so its centre is a mean and needn't be a level. Weight in a distant band can pull a mark far out, and the centre too.", "The shares of the highest filled and the lowest empty state are means over any states that are degenerate with them. Those within 0.3 eV can differ, since a flatter band nearby can outweigh that state.", "The rest of the states lies in shells that aren't named, such as most elements' outer s, or in no orbital, as between the atoms. Most metals' empty p shells aren't projected on, so their neighbours' counts and shares take in part of that weight.", "The empty d shell of Ca is projected on for the shares, and not for the counts.", "The d shell of Ca is wide enough to take in part of the neighbours' states, so its weight in the filled states can be too high.", "The remaining notes are on the crystal's structure and ground state.", "In a wide-gap oxide of Ti, V, Nb, Ta, Mo or W, the gap in r²SCAN is typically 0 to 15% below the measured edge of absorption, by our tests."], "values": {"filled_shells": {"K 3p": {"electrons_per_atom": 6.0, "centre_eV": -10.69, "lower_mark_eV": -10.8, "upper_mark_eV": -10.6}, "Nb 4d": {"electrons_per_atom": 2.5, "centre_eV": -3.4, "lower_mark_eV": -4.7, "upper_mark_eV": -1.5}, "O 2p": {"electrons_per_atom": 4.9, "centre_eV": -1.97, "lower_mark_eV": -4.2, "upper_mark_eV": -0.4}, "F 2p": {"electrons_per_atom": 5.8, "centre_eV": -3.42, "lower_mark_eV": -4.1, "upper_mark_eV": -2.9}}, "shares_within_0.3_eV_of_the_valence_band_top_percent": {"O 2p": 97, "Nb 4d": 1, "the rest": 2}, "shares_within_0.3_eV_of_the_conduction_band_bottom_percent": {"Nb 4d": 82, "O 2p": 14, "Ca 3d": 1, "the rest": 3}, "shares_of_the_highest_filled_state_percent": {"O 2p": 98, "Nb 4d": 1, "Ca 3d": 1, "the rest": 1}, "shares_of_the_lowest_empty_state_percent": {"Nb 4d": 87, "O 2p": 9, "Ca 3d": 1, "the rest": 4}}, "structure": {"cell": {"a": 7.372, "b": 7.522, "c": 10.606}, "sites": [["K", "4c", 0.25, 0.25, 0.25], ["Ca", "4a", 0, 0, 0], ["Nb", "4b", 0, 0, 0.5], ["Nb", "4d", 0.25, 0.25, 0.75], ["O", "4e", 0, 0.25, 0.4412], ["O", "4e", 0, 0.25, 0.8173], ["O", "16j", 0.195, 0.0634, 0.6225], ["F", "4e", 0, 0.25, 0.0979]], "relaxed_in": "r²SCAN", "starting_structure": "a calculated one from the Materials Project"}, "ground_state": {"method": "r²SCAN", "program": "our DFT code", "energy_above_hull_meV_per_atom": 13, "magnetic_order": "none"}, "notes_on_the_results": {"notes": ["The highest energy at which K 3p holds most of the states is −10.57 eV, and the next band begins 5.40 eV above that."]}, "run_times": {"this_property": ["Our DFT code, r²SCAN single point with density of states, 2 runs (22 atoms, 5×5×5 k-mesh, 11×11×11 k-mesh for the density of states): 58 to 68 s each on 16 vCPUs (Intel Xeon).", "Of these, the runs added for the analysis of the shells (methods run: r²SCAN) used 15 vCPU-minutes.", "Of these, the runs added for the analysis of the band edges (methods run: r²SCAN) used 18 vCPU-minutes.", "A calculation may also rest on runs that weren't added for it."]}}